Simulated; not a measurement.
{"formula": "Am3AsSe2", "space_group": "Immm", "property": "magnetic ground state among collinear orders", "method": {"name": "r²SCAN+rVV10", "program": "dft", "known_error": "On compounds of Ce, Yb and the actinides in our tests, it told rightly whether a magnet has a net moment or is an antiferromagnet in 29 of 41, and gave moments to 30 of 43 that have no magnetic order."}, "notes": ["The moments are spins alone, and a site's is that within a sphere whose radius is about 0.4 of its atom's shortest bond.", "A label such as Am1 counts that element's sites, in the structure's order.", "The values with spin–orbit coupling rest on a further run, with no atom moved and the spins started along c. All the others leave it out.", "The polarisation is averaged over about 0.1 eV.", "Nearly all the compounds of Am from which the hull is built are copies of like elements' compounds, so a missing competing phase is likelier than usual.", "A partly filled 5f shell has several states in r²SCAN, and a calculation can end in one that is up to 0.1 eV per atom above the lowest, with another gap and another ranking of the magnetic orders. In our tests, r²SCAN's volumes for metals with moments on americium ran from 4 to 15% too large. In our tests against measurement, r²SCAN bound trivalent americium too weakly, by about 0.8 eV for each Am atom, and tetravalent by 0.4. So it can make americium divalent where it really isn't.", "The moments on americium are the spins alone, without the orbital moment. In trivalent americium, the usual kind, the orbital moment cancels the spin, so americium may really have no moment.", "The fillings of the 5f orbitals in these states weren't compared, so some of the difference between them may not be a coupling of the spins.", "r²SCAN+rVV10 can give a metal moments that are too large, or that the real one lacks, and can choose the wrong order."], "caution": "Some of these results are doubtful; see the notes after them.", "structure": {"cell": {"a": 4.224, "b": 5.968, "c": 12.682}, "sites": [["Am", "2a", 0, 0, 0], ["Am", "4i", 0, 0, 0.3365], ["As", "2d", 0.5, 0, 0.5], ["Se", "4j", 0.5, 0, 0.1681]], "relaxed_in": "r²SCAN+rVV10", "starting_structure": "a guess, made by putting other elements into another crystal's structure, with its cell estimated from like compounds, by learned potentials and a fit to DFT's volumes"}, "values": {"magnetic_order": "ferromagnetic", "kind_of_order_is_decided_in_this_method": true, "net_moment_μB_per_formula_unit": 20.0, "magnetisation_T": 1.46, "site_moments_μB": {"Am1": 6.33, "Am2": 6.3, "As": -0.2, "Se": -0.11}, "spin_polarisation_at_fermi_level_percent": 100, "whole_band_gap_of_the_insulating_spin_eV": 1.27, "with_spin_orbit": {"sizes_of_spin_moments_μB": {"Am": 6.11, "As": 0.17}, "net_spin_moment_μB_per_formula_unit": 19.55}, "without_it_on_the_same_k_points": {"sizes_of_spin_moments_μB": {"Am": 6.31, "As": 0.2}, "net_spin_moment_μB_per_formula_unit": 20.0}, "list_of_orders": [{"order": "parallel spins", "energy_meV_per_magnetic_atom": 0}, {"order": "spins opposed in none of the Am2–Am2 pairs at 4.15 Å, half of the Am1–Am2 pairs at 4.20 Å, half of the Am2–Am2 pairs at 4.26 Å, all at 5.97 Å and none of the Am1–Am2 pairs at 6.00 Å", "energy_meV_per_magnetic_atom": 54}, {"order": "spins opposed in none of the Am2–Am2 pairs at 4.15 Å, none of the Am1–Am2 pairs at 4.20 Å, all of the Am2–Am2 pairs at 4.26 Å, none at 5.97 Å and all of the Am1–Am2 pairs at 6.00 Å", "energy_meV_per_magnetic_atom": 58}, {"order": "spins opposed in all of the Am2–Am2 pairs at 4.15 Å, half of the Am1–Am2 pairs at 4.20 Å, half of the Am2–Am2 pairs at 4.26 Å, all at 5.97 Å and all of the Am1–Am2 pairs at 6.00 Å", "energy_meV_per_magnetic_atom": 97}]}, "ground_state": {"method": "r²SCAN+rVV10", "program": "dft", "energy_above_hull_meV_per_atom": 0}, "notes_on_the_results": {"notes": ["By their coarse meshes of k-points, the list's energies can be several meV off.", "The pairs that Se bridges at over 140° are Am–Se–Am at 5.97 Å (178°) and 6.00 Å (180°).", "This is the lowest state found from 12 collinear starts. The list's distances and energies, per Am, are from rougher runs with fewer k-points, on the structure relaxed from parallel spins. With the two compared states relaxed and with the full k-points, the best other state of short period (spins opposed in all of the Am2–Am2 pairs at 4.15 Å, half of Am1–Am2 at 4.20 Å, half of Am2–Am2 at 4.26 Å, none at 5.97 Å and none of Am1–Am2 at 6.00 Å) lies 91 meV per Am higher. An order that turns over less often, as with two layers up and two down, or unevenly, as with one spin in four, lies closer to parallel spins, at +54 meV per Am in the rougher runs, but isn't counted as the best other state. At least one more order whose period is longer than the shortest in its direction lies closer too, and isn't counted either. The list leaves out further states, from +72 up.", "It is a half-metal, with its gap in the minority spin. DFT can miss strong correlation in the 5f bands of americium, so the real states at the Fermi level may be quite different.", "Spin–orbit coupling takes the ground state's density of states at the Fermi level from 0.64 to 1.52 per eV per atom. So large a change may come from a sharp peak, and is then unreliable."]}}